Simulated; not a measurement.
{"formula": "Nb2Fe3Zn", "space_group": "P6_3/mmc", "property": "magnetocrystalline anisotropy and orbital moments", "method": {"name": "r²SCAN with spin–orbit coupling, in the projected form, by second variation, summed by tetrahedra, without the spins' canting", "program": "dft", "known_error": "On 20 ferromagnetic metals in our tests, given their measured structures and orders, it had the measured easy direction for 16 and the anisotropy constant within a factor of two for 10, but another order can reverse its sign. r²SCAN has no unique form for spins that can tilt. On 60 random magnets with small cells, in the DFT code but with smearing, older PAW data and coarser k-meshes, the spin–orbit part in its multicollinear form, which we trust less, differed from the projected form's by a median of 21%, and had the other sign for 6."}, "notes": ["The anisotropy is for 0 K, and includes the dipolar energy. We haven't tested the orbital moments against measurements.", "The remaining notes are on the crystal's structure and ground state.", "r²SCAN puts the magnetic metals Cr, Fe and Co too low in energy beside many of their compounds, so one that has been made can seem unstable, most of all where that element is among its competing phases.", "r²SCAN can give a metal moments that are too large, or that the real one lacks, and can choose the wrong order."], "structure": {"cell": {"a": 4.857, "c": 8.087}, "sites": [["Nb", "4f", "1/3", "2/3", 0.0619], ["Fe", "6h", 0.8293, 0.6586, 0.25], ["Zn", "2a", 0, 0, 0]], "relaxed_in": "r²SCAN", "starting_structure": "a calculated one from the Alexandria database"}, "values": {"anisotropy_constant_MJ_per_m3": 1.08, "anisotropy_energy_meV_per_magnetic_atom": 0.18, "easy_axis": "c", "direction_is_clear_of_the_k_point_error": true, "orbital_moments_μB": {"spins along c": {"Nb": -0.008, "Fe": 0.049}, "spins along a": {"Nb": -0.007, "Fe": 0.048}}}, "ground_state": {"method": "r²SCAN", "program": "dft", "energy_above_hull_meV_per_atom": 22, "magnetic_order": "antiferromagnetic"}, "notes_on_the_results": {"notes": ["In the calculated order, spins are parallel out to 4.21 Å, and opposed in all of the Fe–Fe pairs at 4.29 Å and in none at 4.86 Å. The real crystal's pattern can be another.", "Spin–orbit coupling is added to the collinear state by second variation. In r²SCAN the spin moments within atomic spheres are Nb ±0.30, Fe ±2.39 μB. The magnetic atoms are taken to be those of Fe.", "The easy axis is c. Spins at right angles to it, along a, cost 0.185 meV per magnetic atom more, so K = 1.08 MJ/m³, to within about 0.03 from the k-points and how they are summed.", "In meV per magnetic atom, the energy along a less that along c is made of +0.289 from spin–orbit coupling in second variation with smearing, −0.006 from removing the smearing and −0.098 from the dipolar fields between the atoms (without a sample's shape). Half the change in each element's spin–orbit energy is Nb +0.041, Fe +0.226, Zn +0.013. That splits what two elements cause together equally between them, and would add up to the first part if second order were exact.", "Orbital moments are means over a site's atoms, projected on orthogonalised (Löwdin) atomic orbitals, in second variation, and positive where parallel to the atom's spin.", "The dipolar part is summed over the spin density of the run without spin–orbit coupling. It leaves out each atom's field on itself, taking an atom to be all the points that lie nearest to it. With touching spheres as the atoms, it would be −0.097 meV per magnetic atom, in place of −0.098.", "In its projected form, r²SCAN sees the spin density only along the direction that is being tested, so a tilt of the spins away from that direction has no exchange field. Symmetry lets the spins cant when they lie along some of these directions. The projected form leaves out the energy of that canting, which can exceed the whole anisotropy, and reverse its sign.", "The finest k-mesh has 8,640 points. The directions' energies are summed on it by tetrahedra, which have no smearing but converge more slowly with the k-mesh. The density, the spin and orbital moments and the elements' shares have a Gaussian smearing of 0.1 eV. The PAW data and the cutoff, of 561 eV, are the defaults of the DFT code."]}, "run_times": {"this_property": ["r²SCAN single point (12 atoms, 320 k-points, spin-polarised): 29 s on 4 vCPUs (Intel Xeon).", "NumPy and SciPy, dipolar sum over the spin density: 7 s on 4 vCPUs (Intel Xeon).", "r²SCAN single point with force-theorem magnetic anisotropy, continued from the converged state, 2 runs (12 atoms, 320 k-points, spin-polarised): 4.5 min (2,560-point k-mesh for the non-self-consistent bands) and 11 min (8,640-point k-mesh for the non-self-consistent bands) on 4 vCPUs (Intel Xeon).", "Together these used 64 vCPU-minutes."]}}